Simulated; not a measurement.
{"formula": "Ba2Pt2GaSn3", "space_group": "Cm", "property": "plasma frequency and Fermi velocity", "method": {"name": "r²SCAN", "program": "The DFT code and BoltzTraP2 26.3.1", "known_error": "In our tests on 28 metals, its plasma frequencies missed the measured ones by 13% in the median and were mostly too high, most of all in the magnets Fe and FeSn, at 1.7 and 2.6 times the measured."}, "notes": ["BoltzTraP2 interpolated the bands from 706 irreducible k-points. The sums over the Fermi surface are at 300 K, without spin–orbit coupling. The plasma frequency is Drude's, unscreened. All electrons are taken to have one mean free path λ, which isn't calculated. Correlations that make electrons heavier are left out."], "values": {"plasma_frequency_eV": 3.66, "rms_fermi_velocity_1e5_m_per_s": 6.06, "resistivity_times_mean_free_path_1e-16_ohm_m2": 23.3, "lowest_plasma_frequency_eV": 2.89, "highest_plasma_frequency_eV": 3.99, "resistivity_times_mean_free_path_along_best_axis_1e-16_ohm_m2": 19.8, "resistivity_times_mean_free_path_along_worst_axis_1e-16_ohm_m2": 33.8}, "structure": {"cell": {"a": 12.766, "b": 4.385, "c": 7.606, "beta": 90.57}, "sites": [["Ba", "2a", 0, 0, 0], ["Ba", "2a", 0.1088, 0, 0.511], ["Pt", "2a", 0.2662, 0, 0.9826], ["Pt", "2a", 0.8291, 0, 0.4973], ["Ga", "2a", 0.7343, 0, 0.8005], ["Sn", "2a", 0.3811, 0, 0.2949], ["Sn", "2a", 0.3907, 0, 0.6939], ["Sn", "2a", 0.7105, 0, 0.1846]], "relaxed_in": "r²SCAN", "starting_structure": "a calculated one from the Open Quantum Materials Database"}, "ground_state": {"method": "r²SCAN", "program": "dft", "energy_above_hull_meV_per_atom": 17, "magnetic_order": "none"}, "notes_on_the_results": {"notes": ["The plasma frequency is 3.99 eV along b, 3.97 along c and 2.89 normal to the bc plane, with a root mean square of 3.66. On their own k-mesh, these sums have 0.37 states per eV and atom at the Fermi level.", "The resistivity times λ is 19.8 × 10⁻¹⁶ Ω m² along b, 20.4 along c and 33.8 along a, with a harmonic mean of 23.3."]}, "run_times": {"this_property": ["r²SCAN single point with band energies, 5 runs (8 atoms, 225 k-points): from 14 s (bands at 112 k-points) to 33 s (bands at 706 k-points) on 16 vCPUs (AMD EPYC), summing to 2.1 min.", "BoltzTraP2, band interpolation and Boltzmann transport, 3 runs (8 atoms, 5 bands): from 5 s (112 irreducible k-points) to 5 s (706 irreducible k-points) on 4 vCPUs (AMD EPYC), summing to 15 s.", "Together these used 34 vCPU-minutes."]}}